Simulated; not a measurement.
{"formula": "SnIrSe", "space_group": "P2_1/c", "property": "spin–orbit splittings at the band edges", "method": {"name": "r²SCAN with spin–orbit coupling", "program": "dft", "known_error": "In our tests on 11 semiconductors with no atom heavier than tellurium, r²SCAN's split-off energies were typically 5% under the measured ones (in Carrier and Wei, arXiv:cond-mat/0403409), while its gaps are usually too narrow, and its spin splittings have had only one test against measurement (Sakano et al., arXiv:1205.3005)."}, "notes": ["The bands, and so the gap, were made self-consistent with spin–orbit coupling, with no atom moved.", "The crystal has an inversion, which with time reversal keeps every level twofold, so no band's spins are split.", "Coordinates of k are in the reciprocal axes of the conventional cell."], "values": {"r²SCAN_gap_without_the_coupling_eV": 0.55, "r²SCAN_gap_with_the_coupling_eV": 0.55, "valence_top_at": "near k = (0.37, 0, 0.26)", "conduction_bottom_at": "Γ", "valence_spin_splitting_meV": 0, "valence_spin_splitting_coefficient_α_eV_Å": 0, "conduction_spin_splitting_meV": 0, "conduction_spin_splitting_coefficient_α_eV_Å": 0}, "structure": {"cell": {"a": 6.439, "b": 6.377, "c": 6.473, "beta": 113.08}, "sites": [["Sn", "4e", 0.142, 0.1392, 0.3804], ["Ir", "4e", 0.2891, 0.5062, 0.3026], ["Se", "4e", 0.3486, 0.6306, 0.6852]], "relaxed_in": "r²SCAN", "starting_structure": "a calculated one from the Alexandria database"}, "ground_state": {"method": "r²SCAN", "program": "dft", "energy_above_hull_meV_per_atom": 11, "magnetic_order": "none"}, "notes_on_the_results": {"notes": ["Without the coupling, neither edge is a threefold level that lies clear of the other bands, so no split-off energy is given.", "The remaining notes are on the crystal's structure and ground state.", "At its size, the gap in r²SCAN is typically 20 to 40% too narrow, by our tests, and can be under half the real one."]}, "run_times": {"this_property": ["r²SCAN+SOC single point with band energies (12 atoms, 72 k-points, with a search for the band edges over many further k-points): 22 s on 16 vCPUs (AMD EPYC)."]}}